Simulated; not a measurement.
{"material": "amorphous Si₀.₈Al₀.₂O₁.₉ on InGaAs₂", "family": "amorphous insulators on silicon, germanium and other cubic channels", "design": {"channel": "InGaAs2", "host": "Si", "guest": "Al", "share": 0.2, "nitrogen": 0}, "what": "one periodic stack of amorphous Si₀.₈Al₀.₂O₁.₉ and InGaAs₂(001), with two interfaces", "formula": "Al12Ga24In24As40O126Si48", "method": "A stack is periodic, with two abrupt interfaces on InGaAs₂(001), and has no native oxide, interlayer, hydrogen or fixed charge. Both of the channel's faces end in Ga and In. The insulator has just enough extra anions to take the electrons of the faces' cut bonds. The channel is an unstrained, ordered cell of eight atoms, and not a random alloy. The insulator was melted and quenched between the faces by the learned potential PET-MAD, with every mass set to 25 u, under restraints that keep the channel whole, its back bonds free of anions, the anions apart and the film unpolarised. Then r²SCAN relaxed it for up to about eight steps at one k-point, with the channel's inner planes held, and lined up the two sides by the potentials at their atoms. The insulator's edges are medians over 6 cells of the glass alone, which PET-MAD quenched and r²SCAN relaxed. They are from PBE0 with 1/ε∞ of exact exchange, in one snapshot of PET-MAD's zero-point and 300 K vibrations. The channel's edges are HSE06's at r²SCAN's lattice, with the valence edge raised as spin–orbit coupling raises r²SCAN's. The code is our DFT code, but for the channel's lattice and spin–orbit shift and the glass's ε∞, which are VASP's.", "check_against_measurements": {"summary": "This method failed its check, against internal photoemission from one group on 12 channels and photoemission from seven groups on silicon. Between channels, a change in the insulator's conduction edge over the channel's valence edge was 0.68 eV off (root mean square), where 0.5 was allowed and predicting no change gives 0.70. A change of insulator was 0.69 eV off for electrons, against 0.64, and 0.87 for holes, against 0.92. Without silica, both were about twice as far off as predicting no change. Against internal photoemission, the conduction edges of insulators other than silica lay 0.5 eV too low on silicon, on average, and 0.5 eV too high on germanium. Barriers for holes were 0.7 eV too high on average, and Al₂O₃'s and HfO₂'s on silicon 0.9 to 2.3 eV too high. Nine of the alloy channels weren't compared, SiGe among them. The channel's gap, which the barrier for electrons subtracts, is unchecked, as are the density, the permittivity and the bonds.", "properties": {}}, "caveats": ["The potential feels no long-range field, and it sets where the ions near the interface end up, and so the interface's dipole. Melting eight pairs again in r²SCAN moved their mean barriers by up to 0.7 eV, and the standard errors leave that out.", "A stack has a gap if r²SCAN gives it over 0.3 eV at its one k-point. The others are averaged in, and the mean is unsound if they are the majority.", "By our own rule, a cell is partly crystallised if its cations' strongest Bragg peak is over half a perfect crystal's. Glassy ones have 0.15 to 0.4 of it, and some lie between.", "The hybrid's gaps of these glasses can miss those of real films by about 2 eV either way. Silica's is 9.9 eV against a measured 8.9 (Afanas'ev and Stesmans, 2000)."], "this_stack": {"electron_barrier_ev": 5.342, "hole_barrier_ev": 3.115, "r2scan_gap_at_one_k_point_ev": 0.776}, "mean_of_all_stacks": {"electron_barrier_ev": 4.375, "hole_barrier_ev": 4.082, "percent_with_a_gap": 100.0}, "partly_crystallised": false, "strongest_bragg_peak_of_the_cations": 0.158, "mean_atom_of_the_channel_faces": {"bonds_to_insulator_anions": 1.875, "bonds_to_insulator_cations": 0.188, "bonds_along_the_face": 0.0, "share_with_under_four_bonds": 0.188}, "largest_force_left_ev_angstrom": 0.138, "quench_ps": 13.8, "structure_from_learned_potential": {"lattice_angstrom": [[11.782, 0.0, 0.0], [0.0, 11.782, 0.0], [0.0, 0.0, 36.391]], "sites_fractional": [["Ga", 0.0215, 0.0379, 0.3876], ["In", 0.2497, 0.259, 0.4038], ["Ga", 0.0184, 0.5224, 0.3911], ["In", 0.2321, 0.718, 0.4119], ["Ga", 0.5152, 0.0025, 0.4024], ["In", 0.6972, 0.2234, 0.4128], ["Ga", 0.5153, 0.5463, 0.4177], ["In", 0.7463, 0.7375, 0.4156], ["As", 0.1132, 0.3703, 0.3602], ["As", 0.3861, 0.1304, 0.3652], ["As", 0.1192, 0.868, 0.3667], ["As", 0.3852, 0.627, 0.3684], ["As", 0.6031, 0.3809, 0.3717], ["As", 0.8656, 0.1423, 0.3644], ["As", 0.6292, 0.8669, 0.3665], ["As", 0.8752, 0.6358, 0.3638], ["Ga", 0.9931, 0.2495, 0.3218], ["In", 0.2534, 0.0006, 0.3249], ["Ga", 0.9994, 0.7534, 0.3234], ["In", 0.2563, 0.5034, 0.324], ["Ga", 0.5013, 0.2571, 0.3259], ["In", 0.7493, 0.9972, 0.3241], ["Ga", 0.5026, 0.7524, 0.3261], ["In", 0.7436, 0.4929, 0.3266], ["As", 0.1151, 0.125, 0.2833], ["As", 0.385, 0.375, 0.2833], ["As", 0.1151, 0.625, 0.2833], ["As", 0.385, 0.875, 0.2833], ["As", 0.6151, 0.125, 0.2833], ["As", 0.885, 0.375, 0.2833], ["As", 0.6151, 0.625, 0.2833], ["As", 0.885, 0.875, 0.2833], ["Ga", 0.0, 0.0, 0.2428], ["In", 0.25, 0.25, 0.2428], ["Ga", 0.0, 0.5, 0.2428], ["In", 0.25, 0.75, 0.2428], ["Ga", 0.5, 0.0, 0.2428], ["In", 0.75, 0.25, 0.2428], ["Ga", 0.5, 0.5, 0.2428], ["In", 0.75, 0.75, 0.2428], ["As", 0.1151, 0.375, 0.2023], ["As", 0.385, 0.125, 0.2023], ["As", 0.1151, 0.875, 0.2023], ["As", 0.385, 0.625, 0.2023], ["As", 0.6151, 0.375, 0.2023], ["As", 0.885, 0.125, 0.2023], ["As", 0.6151, 0.875, 0.2023], ["As", 0.885, 0.625, 0.2023], ["Ga", 0.0, 0.25, 0.1619], ["In", 0.25, 0.0, 0.1619], ["Ga", 0.0, 0.75, 0.1619], ["In", 0.25, 0.5, 0.1619], ["Ga", 0.5, 0.25, 0.1619], ["In", 0.75, 0.0, 0.1619], ["Ga", 0.5, 0.75, 0.1619], ["In", 0.75, 0.5, 0.1619], ["As", 0.1151, 0.125, 0.1214], ["As", 0.385, 0.375, 0.1214], ["As", 0.1151, 0.625, 0.1214], ["As", 0.385, 0.875, 0.1214], ["As", 0.6151, 0.125, 0.1214], ["As", 0.885, 0.375, 0.1214], ["As", 0.6151, 0.625, 0.1214], ["As", 0.885, 0.875, 0.1214], ["Ga", 0.0063, 0.9901, 0.0806], ["In", 0.246, 0.2529, 0.0836], ["Ga", 0.9948, 0.504, 0.0823], ["In", 0.2477, 0.7534, 0.0809], ["Ga", 0.4998, 0.0047, 0.0848], ["In", 0.7472, 0.2538, 0.0813], ["Ga", 0.4962, 0.5057, 0.0811], ["In", 0.7577, 0.7451, 0.0829], ["As", 0.1179, 0.386, 0.0455], ["As", 0.3839, 0.1269, 0.0464], ["As", 0.1205, 0.8698, 0.035], ["As", 0.383, 0.6332, 0.0402], ["As", 0.6141, 0.3845, 0.0401], ["As", 0.8973, 0.1282, 0.0439], ["As", 0.6314, 0.8906, 0.0491], ["As", 0.8833, 0.6238, 0.0401], ["Ga", 0.0036, 0.2668, 0.0076], ["In", 0.2559, 0.0154, 0.0014], ["Ga", 0.0189, 0.717, 0.9986], ["In", 0.2431, 0.5044, 0.0015], ["Ga", 0.4469, 0.2951, 0.0144], ["In", 0.7355, 0.0388, 0.0074], ["Ga", 0.5116, 0.7705, 0.0125], ["In", 0.7571, 0.4951, 0.9983], ["O", 0.2836, 0.6711, 0.8646], ["Si", 0.4709, 0.9851, 0.9599], ["Si", 0.0175, 0.7205, 0.7882], ["O", 0.2233, 0.5537, 0.4843], ["O", 0.7229, 0.1764, 0.7593], ["O", 0.4856, 0.1976, 0.7903], ["O", 0.3374, 0.3642, 0.502], ["Si", 0.6861, 0.1552, 0.5684], ["O", 0.9906, 0.2671, 0.6729], ["Si", 0.6794, 0.3959, 0.6029], ["Si", 0.0877, 0.5657, 0.4749], ["O", 0.1299, 0.0776, 0.9212], ["O", 0.9223, 0.9372, 0.7144], ["O", 0.1768, 0.3536, 0.7873], ["O", 0.4869, 0.7376, 0.6856], ["Si", 0.2317, 0.7444, 0.8976], ["Si", 0.3749, 0.8053, 0.6717], ["Si", 0.5873, 0.5152, 0.8384], ["O", 0.2651, 0.3998, 0.4334], ["O", 0.7357, 0.1385, 0.8334], ["O", 0.4019, 0.3077, 0.6729], ["O", 0.8437, 0.6372, 0.5858], ["O", 0.2272, 0.1889, 0.4753], ["O", 0.658, 0.983, 0.7898], ["O", 0.0837, 0.4412, 0.9116], ["O", 0.9636, 0.4574, 0.5627], ["O", 0.069, 0.977, 0.7706], ["O", 0.2227, 0.5654, 0.6091], ["Si", 0.9085, 0.5115, 0.7806], ["O", 0.8323, 0.1233, 0.6931], ["O", 0.9568, 0.9841, 0.6223], ["O", 0.3573, 0.1718, 0.6189], ["Si", 0.9481, 0.9312, 0.7572], ["Si", 0.3421, 0.189, 0.6621], ["O", 0.3965, 0.9553, 0.4916], ["Si", 0.0526, 0.98, 0.5207], ["O", 0.6058, 0.0898, 0.4295], ["Si", 0.6911, 0.2906, 0.7349], ["Al", 0.4142, 0.1287, 0.5791], ["O", 0.0169, 0.6706, 0.4927], ["O", 0.9171, 0.8105, 0.7756], ["O", 0.4762, 0.5622, 0.8615], ["O", 0.3252, 0.0793, 0.7494], ["O", 0.4075, 0.0881, 0.6847], ["Si", 0.3898, 0.0015, 0.7182], ["O", 0.544, 0.382, 0.8303], ["O", 0.1779, 0.3039, 0.8614], ["Si", 0.8088, 0.9884, 0.6935], ["O", 0.0989, 0.1399, 0.4189], ["Si", 0.6513, 0.6793, 0.9426], ["O", 0.1537, 0.1588, 0.9908], ["O", 0.9476, 0.7801, 0.9595], ["Si", 0.5657, 0.6219, 0.6811], ["O", 0.6345, 0.7821, 0.7649], ["O", 0.5434, 0.6972, 0.9162], ["Si", 0.6575, 0.1073, 0.8682], ["O", 0.7111, 0.9522, 0.7216], ["O", 0.6449, 0.6099, 0.4309], ["Si", 0.8069, 0.2221, 0.5018], ["Al", 0.0165, 0.3245, 0.772], ["Al", 0.1251, 0.5146, 0.6415], ["O", 0.9838, 0.2176, 0.7419], ["O", 0.9707, 0.6047, 0.807], ["O", 0.9138, 0.2684, 0.5211], ["O", 0.0835, 0.6861, 0.7505], ["O", 0.3249, 0.0266, 0.8748], ["O", 0.595, 0.2867, 0.7038], ["O", 0.9067, 0.6042, 0.9157], ["Si", 0.4641, 0.803, 0.9049], ["O", 0.9891, 0.5485, 0.6296], ["O", 0.7511, 0.7603, 0.927], ["O", 0.4548, 0.8434, 0.8627], ["O", 0.2937, 0.7086, 0.6554], ["O", 0.7028, 0.5483, 0.9438], ["O", 0.2086, 0.1885, 0.674], ["O", 0.5938, 0.065, 0.9655], ["O", 0.2203, 0.9849, 0.4474], ["O", 0.1845, 0.9526, 0.524], ["O", 0.4398, 0.6413, 0.6016], ["Al", 0.1829, 0.0127, 0.8825], ["O", 0.4365, 0.5172, 0.4591], ["O", 0.8111, 0.3288, 0.7171], ["Si", 0.1149, 0.5654, 0.7307], ["O", 0.7014, 0.2899, 0.5751], ["O", 0.6062, 0.497, 0.5839], ["O", 0.1781, 0.9715, 0.6097], ["O", 0.2777, 0.7786, 0.4608], ["O", 0.9095, 0.3871, 0.7988], ["O", 0.3003, 0.4633, 0.893], ["O", 0.8776, 0.0329, 0.7879], ["Si", 0.1084, 0.2521, 0.6497], ["Si", 0.2973, 0.906, 0.6025], ["O", 0.5988, 0.582, 0.8009], ["Si", 0.5262, 0.3641, 0.6732], ["O", 0.0048, 0.239, 0.9542], ["O", 0.8607, 0.7872, 0.4542], ["O", 0.4412, 0.8972, 0.9931], ["O", 0.4124, 0.9036, 0.4209], ["O", 0.6205, 0.6995, 0.9852], ["Si", 0.1337, 0.1855, 0.9471], ["Al", 0.6683, 0.6375, 0.7618], ["O", 0.73, 0.1381, 0.5253], ["O", 0.6452, 0.6134, 0.7157], ["O", 0.0378, 0.0668, 0.4852], ["O", 0.0548, 0.2071, 0.8101], ["Si", 0.5759, 0.6234, 0.5992], ["O", 0.0263, 0.4496, 0.4852], ["O", 0.168, 0.8618, 0.8856], ["O", 0.5403, 0.0511, 0.8584], ["Si", 0.3779, 0.1102, 0.7886], ["O", 0.5155, 0.9138, 0.9255], ["O", 0.8012, 0.5708, 0.7649], ["O", 0.2926, 0.5008, 0.8216], ["Al", 0.7834, 0.5019, 0.9025], ["O", 0.3644, 0.3868, 0.9879], ["O", 0.0925, 0.5954, 0.429], ["Si", 0.2555, 0.2606, 0.5138], ["O", 0.3839, 0.897, 0.6374], ["O", 0.1444, 0.3001, 0.5343], ["O", 0.6268, 0.2041, 0.9012], ["O", 0.7238, 0.0289, 0.9004], ["O", 0.8693, 0.3568, 0.9916], ["Si", 0.9052, 0.5185, 0.5973], ["O", 0.9715, 0.8754, 0.5126], ["O", 0.7766, 0.1644, 0.9585], ["Si", 0.8237, 0.9642, 0.6123], ["Al", 0.0508, 0.5684, 0.9306], ["Al", 0.0237, 0.0634, 0.8059], ["O", 0.6027, 0.3478, 0.6366], ["O", 0.3686, 0.9822, 0.5721], ["O", 0.4034, 0.9903, 0.8085], ["Si", 0.9071, 0.233, 0.7052], ["Si", 0.0624, 0.0426, 0.6011], ["O", 0.7747, 0.9408, 0.6537], ["O", 0.085, 0.7812, 0.8207], ["O", 0.2789, 0.1703, 0.8138], ["Si", 0.7751, 0.7361, 0.5663], ["O", 0.3295, 0.1614, 0.5373], ["Al", 0.041, 0.8551, 0.8579], ["O", 0.6287, 0.3658, 0.7665], ["O", 0.0789, 0.1702, 0.615], ["O", 0.218, 0.283, 0.9314], ["Si", 0.2835, 0.4501, 0.7809], ["Al", 0.3178, 0.0064, 0.5268], ["O", 0.3621, 0.064, 0.9581], ["Si", 0.1444, 0.0915, 0.4586], ["Al", 0.8644, 0.2869, 0.9483], ["Si", 0.1958, 0.3759, 0.8991], ["O", 0.8275, 0.3696, 0.9133], ["O", 0.3394, 0.78, 0.9232], ["O", 0.6391, 0.7153, 0.5728], ["O", 0.4008, 0.3887, 0.7717], ["O", 0.5017, 0.4972, 0.681], ["O", 0.0206, 0.0438, 0.5585], ["O", 0.696, 0.523, 0.8657], ["O", 0.8105, 0.7349, 0.5231], ["O", 0.3278, 0.8851, 0.7053], ["O", 0.0168, 0.4747, 0.7493], ["Si", 0.744, 0.0867, 0.7913], ["O", 0.9302, 0.8159, 0.886], ["O", 0.8038, 0.8588, 0.5852], ["Si", 0.6785, 0.1171, 0.9317], ["O", 0.2363, 0.5297, 0.7499], ["O", 0.1541, 0.3714, 0.6385], ["O", 0.7638, 0.0775, 0.5953], ["O", 0.6255, 0.6351, 0.641], ["Si", 0.5162, 0.3342, 0.7895], ["O", 0.7739, 0.2576, 0.4622], ["O", 0.5555, 0.1247, 0.5715], ["Si", 0.3319, 0.9034, 0.4566], ["Si", 0.317, 0.4598, 0.4695], ["Si", 0.3073, 0.6671, 0.6119], ["Si", 0.3422, 0.548, 0.8597], ["Si", 0.4287, 0.9757, 0.8515], ["Si", 0.9128, 0.7637, 0.4944], ["Si", 0.6231, 0.909, 0.7527], ["Al", 0.0163, 0.3756, 0.5277], ["O", 0.5035, 0.9599, 0.7388], ["O", 0.1252, 0.5569, 0.6885], ["O", 0.0861, 0.5814, 0.9794], ["O", 0.1354, 0.6772, 0.9176], ["O", 0.0638, 0.0064, 0.8494], ["O", 0.2737, 0.78, 0.5875], ["Si", 0.8873, 0.7473, 0.9209], ["O", 0.8025, 0.4396, 0.6149], ["Si", 0.179, 0.2575, 0.8205]]}, "structure_after_r2scan": {"lattice_angstrom": [[11.782, 0.0, 0.0], [0.0, 11.782, 0.0], [0.0, 0.0, 36.391]], "sites_fractional": [["Ga", 0.0167, 0.0293, 0.3849], ["In", 0.2524, 0.2527, 0.4048], ["Ga", 0.0182, 0.5149, 0.3902], ["In", 0.2305, 0.7079, 0.4086], ["Ga", 0.5163, 0.9941, 0.3982], ["In", 0.6976, 0.2157, 0.4093], ["Ga", 0.5163, 0.5367, 0.4141], ["In", 0.7487, 0.734, 0.4145], ["As", 0.1138, 0.3627, 0.3605], ["As", 0.3862, 0.1276, 0.3643], ["As", 0.1165, 0.8614, 0.3651], ["As", 0.3861, 0.6233, 0.3659], ["As", 0.6015, 0.3741, 0.3698], ["As", 0.8656, 0.1405, 0.3622], ["As", 0.6323, 0.859, 0.3642], ["As", 0.8783, 0.6331, 0.3627], ["Ga", 0.9934, 0.2483, 0.3211], ["In", 0.2513, 0.998, 0.3255], ["Ga", 0.9983, 0.7503, 0.3224], ["In", 0.253, 0.4996, 0.3244], ["Ga", 0.4992, 0.2534, 0.325], ["In", 0.7483, 0.9955, 0.3235], ["Ga", 0.5012, 0.7501, 0.3253], ["In", 0.7428, 0.4923, 0.3272], ["As", 0.1151, 0.125, 0.2833], ["As", 0.385, 0.375, 0.2833], ["As", 0.1151, 0.625, 0.2833], ["As", 0.385, 0.875, 0.2833], ["As", 0.6151, 0.125, 0.2833], ["As", 0.885, 0.375, 0.2833], ["As", 0.6151, 0.625, 0.2833], ["As", 0.885, 0.875, 0.2833], ["Ga", 0.0, 0.0, 0.2428], ["In", 0.25, 0.25, 0.2428], ["Ga", 0.0, 0.5, 0.2428], ["In", 0.25, 0.75, 0.2428], ["Ga", 0.5, 0.0, 0.2428], ["In", 0.75, 0.25, 0.2428], ["Ga", 0.5, 0.5, 0.2428], ["In", 0.75, 0.75, 0.2428], ["As", 0.1151, 0.375, 0.2023], ["As", 0.385, 0.125, 0.2023], ["As", 0.1151, 0.875, 0.2023], ["As", 0.385, 0.625, 0.2023], ["As", 0.6151, 0.375, 0.2023], ["As", 0.885, 0.125, 0.2023], ["As", 0.6151, 0.875, 0.2023], ["As", 0.885, 0.625, 0.2023], ["Ga", 0.0, 0.25, 0.1619], ["In", 0.25, 0.0, 0.1619], ["Ga", 0.0, 0.75, 0.1619], ["In", 0.25, 0.5, 0.1619], ["Ga", 0.5, 0.25, 0.1619], ["In", 0.75, 0.0, 0.1619], ["Ga", 0.5, 0.75, 0.1619], ["In", 0.75, 0.5, 0.1619], ["As", 0.1151, 0.125, 0.1214], ["As", 0.385, 0.375, 0.1214], ["As", 0.1151, 0.625, 0.1214], ["As", 0.385, 0.875, 0.1214], ["As", 0.6151, 0.125, 0.1214], ["As", 0.885, 0.375, 0.1214], ["As", 0.6151, 0.625, 0.1214], ["As", 0.885, 0.875, 0.1214], ["Ga", 0.0079, 0.9887, 0.0795], ["In", 0.2488, 0.2491, 0.0826], ["Ga", 0.9967, 0.5015, 0.0816], ["In", 0.2483, 0.7528, 0.0799], ["Ga", 0.5022, 0.0028, 0.0837], ["In", 0.7486, 0.2516, 0.0806], ["Ga", 0.4981, 0.5037, 0.0806], ["In", 0.7596, 0.7434, 0.082], ["As", 0.118, 0.381, 0.044], ["As", 0.3852, 0.1221, 0.044], ["As", 0.1205, 0.8657, 0.0326], ["As", 0.3855, 0.6307, 0.0393], ["As", 0.6131, 0.3803, 0.0385], ["As", 0.8982, 0.127, 0.0418], ["As", 0.6336, 0.8886, 0.047], ["As", 0.8835, 0.6185, 0.0385], ["Ga", 0.0031, 0.2656, 0.0043], ["In", 0.2603, 0.0083, 0.9979], ["Ga", 0.0209, 0.7075, 0.9963], ["In", 0.2448, 0.5007, 0.0007], ["Ga", 0.4455, 0.2909, 0.0116], ["In", 0.7395, 0.034, 0.0043], ["Ga", 0.5163, 0.7656, 0.0103], ["In", 0.7577, 0.4887, 0.9962], ["O", 0.2814, 0.6572, 0.8611], ["Si", 0.4748, 0.9767, 0.9559], ["Si", 0.0227, 0.7103, 0.7824], ["O", 0.229, 0.5446, 0.482], ["O", 0.7282, 0.1618, 0.754], ["O", 0.4906, 0.1843, 0.7865], ["O", 0.3438, 0.3499, 0.4957], ["Si", 0.6864, 0.1372, 0.5622], ["O", 0.9935, 0.2588, 0.667], ["Si", 0.677, 0.3755, 0.5983], ["Si", 0.0932, 0.5565, 0.4731], ["O", 0.1317, 0.0656, 0.9185], ["O", 0.933, 0.9362, 0.7089], ["O", 0.1805, 0.3418, 0.7828], ["O", 0.4856, 0.7185, 0.6789], ["Si", 0.236, 0.7312, 0.895], ["Si", 0.3753, 0.7899, 0.6662], ["Si", 0.5919, 0.5055, 0.8344], ["O", 0.278, 0.4046, 0.4278], ["O", 0.7378, 0.1239, 0.8285], ["O", 0.4031, 0.2866, 0.6674], ["O", 0.8474, 0.6191, 0.5817], ["O", 0.2276, 0.1832, 0.4681], ["O", 0.6621, 0.9687, 0.784], ["O", 0.0913, 0.4334, 0.9071], ["O", 0.9642, 0.4417, 0.5579], ["O", 0.0762, 0.9709, 0.7664], ["O", 0.2182, 0.5528, 0.6028], ["Si", 0.9135, 0.5005, 0.7741], ["O", 0.8354, 0.1161, 0.686], ["O", 0.9603, 0.9655, 0.6122], ["O", 0.3579, 0.1522, 0.6131], ["Si", 0.9568, 0.9246, 0.7518], ["Si", 0.3437, 0.1683, 0.6567], ["O", 0.4033, 0.9502, 0.4842], ["Si", 0.0592, 0.9669, 0.515], ["O", 0.6105, 0.0789, 0.4248], ["Si", 0.6938, 0.2776, 0.7308], ["Al", 0.4167, 0.1115, 0.5736], ["O", 0.023, 0.6614, 0.4906], ["O", 0.9262, 0.8004, 0.7674], ["O", 0.4785, 0.5566, 0.8553], ["O", 0.3352, 0.0655, 0.7441], ["O", 0.4107, 0.0676, 0.6784], ["Si", 0.3956, 0.9846, 0.7131], ["O", 0.5475, 0.3722, 0.8265], ["O", 0.1791, 0.2924, 0.8566], ["Si", 0.8166, 0.9808, 0.6884], ["O", 0.0983, 0.1313, 0.4138], ["Si", 0.655, 0.6702, 0.9396], ["O", 0.1599, 0.1512, 0.9874], ["O", 0.9547, 0.771, 0.9563], ["Si", 0.5622, 0.6013, 0.6761], ["O", 0.6466, 0.7667, 0.7572], ["O", 0.551, 0.6883, 0.9115], ["Si", 0.6599, 0.0941, 0.8638], ["O", 0.7203, 0.9416, 0.7164], ["O", 0.6532, 0.5951, 0.4196], ["Si", 0.8119, 0.2099, 0.4969], ["Al", 0.0205, 0.3118, 0.7673], ["Al", 0.1279, 0.497, 0.6368], ["O", 0.9879, 0.2089, 0.7358], ["O", 0.9725, 0.5951, 0.8006], ["O", 0.9217, 0.2529, 0.5149], ["O", 0.0935, 0.6728, 0.7459], ["O", 0.3255, 0.0143, 0.87], ["O", 0.5956, 0.2731, 0.7001], ["O", 0.9116, 0.5931, 0.9131], ["Si", 0.4696, 0.7933, 0.9009], ["O", 0.989, 0.5219, 0.6261], ["O", 0.7568, 0.7505, 0.9247], ["O", 0.4572, 0.8314, 0.8585], ["O", 0.2908, 0.6968, 0.6492], ["O", 0.7065, 0.539, 0.9407], ["O", 0.2099, 0.1678, 0.6681], ["O", 0.5967, 0.057, 0.9608], ["O", 0.2304, 0.9815, 0.4382], ["O", 0.1912, 0.9367, 0.5139], ["O", 0.4381, 0.623, 0.5962], ["Al", 0.185, 0.9993, 0.8801], ["O", 0.4439, 0.5157, 0.4572], ["O", 0.8115, 0.318, 0.7117], ["Si", 0.1223, 0.5521, 0.7256], ["O", 0.6977, 0.2715, 0.5696], ["O", 0.6014, 0.4749, 0.5793], ["O", 0.1817, 0.9569, 0.603], ["O", 0.2777, 0.7735, 0.4564], ["O", 0.9125, 0.3766, 0.7926], ["O", 0.3078, 0.4468, 0.8869], ["O", 0.8824, 0.021, 0.783], ["Si", 0.112, 0.2378, 0.6448], ["Si", 0.3, 0.8897, 0.5969], ["O", 0.6099, 0.5681, 0.7964], ["Si", 0.526, 0.345, 0.6686], ["O", 0.0091, 0.2314, 0.9512], ["O", 0.8687, 0.7761, 0.4516], ["O", 0.4462, 0.8896, 0.9893], ["O", 0.4164, 0.8879, 0.4143], ["O", 0.6203, 0.6913, 0.9817], ["Si", 0.1376, 0.1754, 0.944], ["Al", 0.674, 0.6211, 0.756], ["O", 0.7332, 0.1254, 0.5191], ["O", 0.6373, 0.5891, 0.7114], ["O", 0.0408, 0.0474, 0.4779], ["O", 0.0577, 0.1951, 0.8049], ["Si", 0.5739, 0.6021, 0.5947], ["O", 0.0317, 0.4388, 0.4811], ["O", 0.1712, 0.8475, 0.8821], ["O", 0.5431, 0.0378, 0.8534], ["Si", 0.3824, 0.0972, 0.7841], ["O", 0.5188, 0.9052, 0.9213], ["O", 0.8089, 0.5586, 0.756], ["O", 0.2958, 0.4937, 0.816], ["Al", 0.7865, 0.4922, 0.8995], ["O", 0.3616, 0.3812, 0.9851], ["O", 0.0964, 0.5879, 0.4269], ["Si", 0.2608, 0.2481, 0.5086], ["O", 0.3866, 0.8807, 0.6315], ["O", 0.1499, 0.2887, 0.5284], ["O", 0.6292, 0.1928, 0.896], ["O", 0.7275, 0.0184, 0.8962], ["O", 0.8717, 0.3529, 0.9868], ["Si", 0.9052, 0.4986, 0.5933], ["O", 0.9718, 0.8651, 0.5106], ["O", 0.7798, 0.1577, 0.9538], ["Si", 0.8254, 0.9476, 0.6066], ["Al", 0.0556, 0.5567, 0.9285], ["Al", 0.0276, 0.0504, 0.803], ["O", 0.6034, 0.3256, 0.6323], ["O", 0.3707, 0.9652, 0.5658], ["O", 0.4057, 0.9767, 0.8039], ["Si", 0.9098, 0.2252, 0.6997], ["Si", 0.0676, 0.0307, 0.5949], ["O", 0.7832, 0.9305, 0.6488], ["O", 0.0857, 0.7721, 0.8157], ["O", 0.2814, 0.1584, 0.8081], ["Si", 0.7748, 0.7161, 0.5628], ["O", 0.3319, 0.1458, 0.5308], ["Al", 0.0448, 0.8411, 0.8543], ["O", 0.6331, 0.3511, 0.7628], ["O", 0.0789, 0.1568, 0.6101], ["O", 0.2216, 0.2696, 0.9262], ["Si", 0.288, 0.437, 0.7763], ["Al", 0.3234, 0.9901, 0.5208], ["O", 0.3645, 0.0536, 0.9536], ["Si", 0.1476, 0.0793, 0.4527], ["Al", 0.8689, 0.2793, 0.944], ["Si", 0.2006, 0.3637, 0.8944], ["O", 0.8328, 0.3595, 0.9082], ["O", 0.3457, 0.7679, 0.9192], ["O", 0.6393, 0.6912, 0.5677], ["O", 0.4054, 0.3745, 0.7677], ["O", 0.4961, 0.4782, 0.6739], ["O", 0.0383, 0.0406, 0.5513], ["O", 0.6979, 0.5138, 0.8628], ["O", 0.812, 0.7182, 0.5194], ["O", 0.3302, 0.8693, 0.7], ["O", 0.0236, 0.4625, 0.7439], ["Si", 0.7476, 0.0728, 0.7865], ["O", 0.9349, 0.801, 0.8825], ["O", 0.7991, 0.8396, 0.5812], ["Si", 0.6819, 0.1085, 0.9272], ["O", 0.2441, 0.5134, 0.7438], ["O", 0.1639, 0.3549, 0.6334], ["O", 0.765, 0.0584, 0.5882], ["O", 0.6252, 0.6137, 0.6361], ["Si", 0.5206, 0.3211, 0.7862], ["O", 0.7822, 0.2464, 0.457], ["O", 0.5559, 0.1041, 0.5629], ["Si", 0.3363, 0.8955, 0.4503], ["Si", 0.3248, 0.4548, 0.4665], ["Si", 0.3058, 0.6519, 0.6062], ["Si", 0.3449, 0.5371, 0.8548], ["Si", 0.4303, 0.9635, 0.8471], ["Si", 0.9165, 0.7516, 0.4925], ["Si", 0.6314, 0.8945, 0.7467], ["Al", 0.0203, 0.3618, 0.5234], ["O", 0.5113, 0.9407, 0.7317], ["O", 0.1318, 0.545, 0.6831], ["O", 0.0862, 0.5694, 0.9776], ["O", 0.1439, 0.6653, 0.9174], ["O", 0.0666, 0.9933, 0.8462], ["O", 0.2762, 0.7647, 0.581], ["Si", 0.8925, 0.7359, 0.9182], ["O", 0.8004, 0.4202, 0.609], ["Si", 0.182, 0.2451, 0.8159]]}, "definitions": "The barrier for holes is the channel's valence edge less the insulator's, and that for electrons is the insulator's conduction edge less the channel's. By our own rule, the glass's valence edge passes over one filled level for every 20 anions, which in oxides usually puts it 0.2 to 0.7 eV under the highest, and with nitrogen can put it further. Its conduction edge passes over up to as many empty levels that are spread over fewer than ten atoms.", "run_times": ["r²SCAN and HSE06 on the channel's crystal in our DFT code (8 atoms): 279 s on 16 vCPUs (AMD EPYC).", "melt, quench and vibrations of the glass with PET-MAD, 6 runs (116 atoms): 2,184 to 2,346 s each on 4 vCPUs (AMD EPYC).", "r²SCAN relaxation of the glass in our DFT code, 6 runs (116 atoms): 107 to 225 s each on 16 vCPUs (AMD EPYC, Intel Xeon).", "levels of the glass in our DFT code, once with HSE06 and twice with dielectric-dependent PBE0, 6 runs (116 atoms): 189 to 423 s each on 16 vCPUs (AMD EPYC).", "melt and quench of the insulator on the channel with PET-MAD, 10 runs (274 atoms): 495 to 1,045 s each on 16 vCPUs (AMD EPYC, Intel Xeon).", "r²SCAN relaxation of the stack in our DFT code, 10 runs (274 atoms): 295 to 503 s each on 16 vCPUs (AMD EPYC, Intel Xeon)."]}